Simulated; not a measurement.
{"formula": "YNbO4", "space_group": "C2/c", "property": "point defect", "of": {"defect": "Er on Y's site"}, "method": {"name": "HSE06 supercell at one k-point, with the atoms held where r²SCAN left them after a search in PBEsol, and corrected for its size, with the 4f electrons of Er held in the core, as many as Er³⁺ has", "program": "VASP 6.6.1, with our DFT code for the band gap and the permittivities, and pydefect 0.10.1 for the correction", "known_error": "This sort of defect wasn't checked systematically, but donors' levels deeper than 0.1 eV were 0.3 eV from measured ones on average, and anion vacancies' 0.5 eV; any level at which the 4f shell of Er gains or loses an electron is missing, and so is any charge that needs one."}, "notes": ["Charges from +2 to −2 were calculated, in a supercell of 60 atoms whose images lie 9.8 Å apart. There, at one mean-value k-point, away from Γ, VASP relaxed 14 defect structures with PBEsol, and then, with r²SCAN, the best at each charge that the defect held. A relaxation stops, often at its first step in the second functional, once it is predicted to gain under 4 meV more in the first or 8 meV in the second, and that gain is counted. One that runs out of steps may have up to 50 meV left. The size correction (after Kumagai and Oba) uses a static permittivity of 13 to 30 by axis.", "An electron that might trap itself beside it wasn't sought.", "The remaining notes are on the crystal's structure and ground state.", "In a wide-gap oxide of Ti, V, Nb, Ta, Mo or W, the gap in r²SCAN is typically 0 to 15% below the measured edge of absorption, by our tests."], "caution": "Some of these results are doubtful; see the notes after them.", "structure": {"cell": {"a": 7.084, "b": 10.985, "c": 5.093, "beta": 131.81}, "sites": [["Y", "4e", 0, 0.1285, 0.25], ["Nb", "4e", 0, 0.6081, 0.25], ["O", "8f", 0.1604, 0.2896, 0.6617], ["O", "8f", 0.2469, 0.4675, 0.2017]], "relaxed_in": "r²SCAN", "starting_structure": "a measured one from the Crystallography Open Database"}, "values": {"stable_charges": null, "transition_levels": null}, "ground_state": {"method": "r²SCAN", "program": "our DFT code", "energy_above_hull_meV_per_atom": 0, "magnetic_order": "none"}, "notes_on_the_results": {"notes": ["VASP then ran HSE06 on two of the defect's structures and on the perfect cell, with the atoms held. Those are the states that were stable in r²SCAN or might become so, and the hybrid hasn't tested any other charge. The valence-band top is the perfect cell's highest level, moved by r²SCAN's step from its k-point to the true top, and the gap of 5.2 eV is HSE06's by our DFT code.", "Its levels in HSE06 aren't settled, since the study in r²SCAN, with self-interaction taken out, traps a hole on it, and the hybrid binds it less than that study does, and by under 0.6 eV if at all, on a structure from that study.", "Counting from the valence-band top, the study from r²SCAN's energies, in the same gap, has (+1/0) at 0.40 eV. That study's energy at a charge of +1 isn't plain r²SCAN's, whose self-interaction tends to spread a carrier. The trapped hole's energy is taken from its orbital, as calculated in the same structure without that carrier. Not all of that study's levels are settled.", "These further numbers aren't settled. By HSE06's own states, at +1 and 0, (+1/0) lies 0.27 eV above the valence-band top."]}, "run_times": {"this_property": ["Our DFT code, r²SCAN single point (12 atoms, 75 k-points): 4 s on 4 vCPUs (Intel Xeon).", "Our DFT code, HSE06 single point with band energies (12 atoms, 45 k-points, bands at 6 k-points): 35 s on 16 vCPUs (Intel Xeon).", "Our DFT code, r²SCAN single point with band energies (12 atoms, 128 k-points, bands at 4 k-points): 9 s on 4 vCPUs (Intel Xeon).", "Our DFT code, r²SCAN DFPT Γ-point phonons, permittivity and Born charges with their ground state (12 atoms, 75 k-points): 2.4 min on 16 vCPUs (Intel Xeon).", "pydefect, finite-size charge corrections, 22 runs: 2 to 3 s each on 4 vCPUs, summing to 50 s.", "Its runs, timed or not, include those on the perfect crystal, and the semilocal search for the defect's structures."]}}